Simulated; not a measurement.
{"formula": "Mn3B4", "space_group": "Immm", "property": "lattice thermal conductivity", "of": {"temperature_K": 600}, "method": {"name": "the phonons' Boltzmann equation with three-phonon, four-phonon and isotope scattering but none by electrons or spins, and wave-like tunnelling between branches, on forces from r²SCAN", "program": "The DFT code, phono3py 4.13 and FourPhonon 1.3, with our own scripts for the force constants", "known_error": "In our test on six metals, against the lattice's part in published calculations that have the electrons' scattering, three came within 15% and three were about 2 to 4 times too high, and four carbides and nitrides that we checked for their high values were 4 to 9 times too high."}, "notes": ["The conductivity is a mean over directions, for the perfect lattice as it is at 0 K, whether or not that survives to this temperature.", "The force constants were fitted to the forces in 148 randomly displaced supercells, without the long-range forces of Born charges, which need a gap.", "The forces are those of the ferromagnetic state that was calculated, at 0 K. Heat that the spins carry is left out, and so is their scattering of phonons. That scattering would lower the lattice's part, above all where the spins are disordered.", "In r²SCAN the crystal has no gap, or one of under 0.1 eV. Heat that electrons carry, which is most of a good metal's, is left out, and so is their scattering of phonons. In our test, InAs, InSb and black phosphorus, whose calculated gaps are under 0.1 eV, came within 13% of their measured conductivities. Cu, TiC and θ-TaN came within 15% of the lattice's part in published calculations that have that scattering, but W was 4 times as high. Al was about 2 to 3.5 times as high as published even without it. TiN, HfN, TaC and NbC, which were checked for their high values, were 4 to 9 times as high as published lattice parts.", "The strongest bonds set the cubic forces' share, which says little of a loosely held atom.", "The carriers' medians are weighted by the heat that each mode carries, and that of the free path needn't be the product of the other two. These medians follow whichever modes still carry the heat, so more scattering can raise them.", "Branches are counted from the lowest at each wavevector.", "The phonons' mesh has 1,530 wavevectors, and a listed mode's share of the heat is that of all its equivalent wavevectors together. The modes nearest Γ also stand for the longer waves that the mesh misses, so their shares, and those of the lowest frequencies, depend on the mesh.", "Tunnelling between branches is in the conductivity, and is left out of the shares of the heat and of the medians.", "The grains' walls are taken to scatter every phonon. The values by axis within one grain have the bulk crystal's tunnelling.", "An element's sites are numbered in the order in which the structure lists them.", "The heat capacity and the diffusivity too are the vibrations' alone.", "The supercells' electrons are smeared by 0.2 eV, which weakens any anomaly that comes from the Fermi surface.", "Wavevectors q are in the reciprocal axes of the conventional cell.", "The remaining notes are on the crystal's structure and ground state.", "r²SCAN can give a metal moments that are too large, or that the real one lacks, and can choose the wrong order."], "caution": "Some of these results are doubtful; see the notes after them.", "values": {"conductivity_W_per_m_K": 24, "conductivity_by_axis_W_per_m_K": {"a": 29, "b": 23, "c": 20}, "isotopically_pure_conductivity_W_per_m_K": 24, "conductivity_in_100_nm_grains_W_per_m_K": 14, "conductivity_by_axis_within_one_100_nm_grain_W_per_m_K": {"a": 18, "b": 14, "c": 10}, "frequency_below_which_heat_is_carried_in_100_nm_grains_cm-1": {"50%": 151, "90%": 247}, "percent_of_heat_by_the_lowest_three_branches_in_100_nm_grains": 81, "lattice_thermal_diffusivity_mm2_per_s": 5.3, "isochoric_heat_capacity_MJ_per_m3_K": 4.54, "heat_carriers": {"median_free_path_nm": 69, "median_speed_km_per_s": 4.8, "median_lifetime_ps": 14, "percent_of_heat_capacity_that_carries_half_the_heat": 0.96}, "frequency_below_which_heat_is_carried_cm-1": {"50%": 131, "90%": 211}, "percent_of_heat_by_frequency_cm-1": {"0 to 100": 30, "100 to 150": 35, "150 to 200": 23, "200 to 250": 7, "250 to 300": 2, "over 300": 3}, "percent_of_heat_by_branch": {"1": 30, "2": 24, "3": 35, "4": 3, "5": 3, "6": 1, "7 to 21": 5}, "modes_that_carry_the_most_heat": [{"branch": 3, "at": "q = (0, 0, 1/3)", "equivalent_wavevectors": 2, "frequency_cm-1": 79, "speed_km_per_s": 8.8, "lifetime_ps": 45, "percent_of_heat": 3.0}, {"branch": 3, "at": "q = (1/17, 1/15, 1/3)", "equivalent_wavevectors": 8, "frequency_cm-1": 113, "speed_km_per_s": 8.0, "lifetime_ps": 18, "percent_of_heat": 2.7}, {"branch": 3, "at": "q = (1/17, 0, 0)", "equivalent_wavevectors": 2, "frequency_cm-1": 62, "speed_km_per_s": 9.1, "lifetime_ps": 52, "percent_of_heat": 2.6}, {"branch": 3, "at": "q = (1/17, 0, 1/3)", "equivalent_wavevectors": 4, "frequency_cm-1": 98, "speed_km_per_s": 8.5, "lifetime_ps": 26, "percent_of_heat": 2.5}, {"branch": 3, "at": "q = (0, 1/15, 0)", "equivalent_wavevectors": 2, "frequency_cm-1": 56, "speed_km_per_s": 7.4, "lifetime_ps": 61, "percent_of_heat": 2.4}, {"branch": 3, "at": "q = (0, 1/15, 1/3)", "equivalent_wavevectors": 4, "frequency_cm-1": 97, "speed_km_per_s": 8.2, "lifetime_ps": 21, "percent_of_heat": 1.9}, {"branch": 3, "at": "q = (2/17, 0, 1/3)", "equivalent_wavevectors": 4, "frequency_cm-1": 139, "speed_km_per_s": 7.7, "lifetime_ps": 28, "percent_of_heat": 1.6}, {"branch": 3, "at": "q = (2/17, 1/15, 1/3)", "equivalent_wavevectors": 8, "frequency_cm-1": 149, "speed_km_per_s": 7.3, "lifetime_ps": 15, "percent_of_heat": 1.6}], "heat_capacity_weighted_anharmonic_linewidth_percent_of_frequency": 1.4, "cubic_forces_at_classical_thermal_displacements_percent_of_harmonic": 20, "four_phonon_percent_of_heat_carrying_phonons_scattering": 5, "tunnelling_percent_of_conductivity": 1}, "structure": {"cell": {"a": 2.943, "b": 3.004, "c": 12.876}, "sites": [["Mn", "2a", 0, 0, 0], ["Mn", "4j", 0.5, 0, 0.1874], ["B", "4i", 0, 0, 0.4334], ["B", "4j", 0.5, 0, 0.3585]], "relaxed_in": "r²SCAN", "starting_structure": "a calculated one from the Materials Project"}, "ground_state": {"method": "r²SCAN", "program": "dft", "energy_above_hull_meV_per_atom": 20, "magnetic_order": "ferromagnetic"}, "notes_on_the_results": {"notes": ["Its phonons live so long that scattering by electrons, which is left out, may well dominate. So the conductivity may be several times too high, and fall too fast with temperature.", "The conductivity would be 6% higher without four-phonon scattering, and unchanged in the relaxation-time approximation.", "Our own correction for the longest sound waves, which phono3py's mesh samples poorly, gives 10% of the conductivity.", "By the fitted force constants, the lowest optical mode at Γ is 215 cm⁻¹, moving the atoms mostly along b, with 98% of its kinetic energy on Mn (66% on Mn1 and 32% on Mn2); and the lowest mode of the waves that double the cell, at the zone-boundary point q = (0, 0, 1), is 130 cm⁻¹, moving the atoms mostly along b, with 85% of its kinetic energy on Mn (85% on Mn2) and 15% on B (11% on B2).", "A separate calculation of its harmonic spectrum, by frozen waves, found no imaginary mode at its own wavevectors."]}, "run_times": {"this_property": ["Drawing of randomly displaced supercells: 2 s on 4 vCPUs (AMD EPYC).", "r²SCAN single point, 152 runs (spin-polarised): from 10 s (21 atoms, 96 k-points) to 77 s (35 atoms, 150 k-points) on 16 vCPUs, summing to 60 min.", "phono3py and FourPhonon, phonon Boltzmann transport with three-phonon scattering and randomly sampled four-phonon processes, after a fit of force constants to given forces (7 atoms, 1,530 three-phonon q-points): 4.0 min on 16 vCPUs (Intel Xeon).", "Together these used 17 vCPU-hours."]}}